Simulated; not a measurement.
{"formula": "DyBi2O4Br", "space_group": "P4/mmm", "property": "large polarons", "method": {"name": "r²SCAN, by Fröhlich's model and Feynman's solution of it, from the band masses, the Born charges and the vibrations at Γ", "program": "our DFT code", "known_error": "In our tests on six simple semiconductors and halides, the electrons' coupling lay within 20% of the value that follows from measurements in five (listed by Devreese, arXiv:cond-mat/0004497) and was half of it in CuCl (whose measured phonon we took from memory), and holes, edges of d or f bands and compounds of Pb, Bi or Po weren't tested; none of those tests used our PAW files with 4f in the core."}, "notes": ["Spin–orbit coupling is left out. Where an edge is made of the levels of Bi or Br, other than s levels, it can change that carrier's mass severalfold, and the other values change with the mass.", "With 4f held in the core, the band edges are those of the other electrons, and the real crystal may have a 4f level between them.", "Masses are in electron masses, at the polar phonons' energy from each band edge, and α is the Fröhlich coupling. The model leaves out short-range forces, which can trap a carrier whatever its α.", "The remaining notes are on the crystal's structure and ground state.", "Dy is calculated as trivalent, with its 4f electrons held in the core, so their moment and levels are left out. Its PAW file is pslibrary's, regenerated with an added f projector that was set by agreement with VASP.", "The gap in r²SCAN is typically 20 to 30% too narrow, by our tests.", "With spin–orbit coupling a gap in r²SCAN is usually too narrow, so it needn't be nearer the real one than the gap without.", "The ground state's values with spin–orbit coupling are our DFT code's without it, plus the changes that VASP finds in r²SCAN, since our DFT code can't add it with our PAW files that hold 4f electrons in the core."], "caution": "The crystal's structure or ground state is in some doubt; see the notes after the results.", "structure": {"cell": {"a": 3.876, "c": 9.256}, "sites": [["Dy", "1a", 0, 0, 0], ["Bi", "2h", 0.5, 0.5, 0.2677], ["O", "4i", 0, 0.5, 0.1485], ["Br", "1b", 0, 0, 0.5]], "relaxed_in": "r²SCAN", "starting_structure": "a measured one from the Crystallography Open Database"}, "values": {"electron_frohlich_coupling": 1.4, "electron_polaron_binding_meV": 62, "electron_polaron_mass_m_e": 0.35, "hole_frohlich_coupling": 2.72, "hole_polaron_binding_meV": 124, "hole_polaron_mass_m_e": 1.8, "mean_longitudinal_polar_phonon_meV": 44}, "ground_state": {"method": "r²SCAN", "program": "our DFT code", "energy_above_hull_meV_per_atom": 0, "magnetic_order_without_4f_moments": "none"}, "notes_on_the_results": {"notes": ["ε∞ is 5.37 and ε₀ is 23.8, and 1/ε∞ − 1/ε₀, as a mean over directions, is 0.144. The longitudinal polar modes that screen most lie between 12 and 67 meV. One mean stands for them only roughly.", "Electrons, at Γ: the conductivity mass is 0.27, and α uses ⟨√m⟩² = 0.27. Summed over the polar modes, α is 1.40, and with a mean phonon of 43 meV the length √(ħ/2mω) is 18.0 Å. The polaron is bound by 61.8 meV, and its mass is 0.35.", "Holes, at R: the conductivity mass is 0.96, and α uses ⟨√m⟩² = 1.0. Summed over the polar modes, α is 2.72, and with a mean phonon of 44 meV the length √(ħ/2mω) is 9.1 Å. The polaron is bound by 124 meV, and its mass is 1.8. With the band's anisotropy, the coupling adds to the polaron's mass, to first order, as α = 3.16 would in a round band. By direction and band, the masses run from about 0.53 to 3.1 or more, so one mass stands for them only roughly.", "Each band within 0.12 eV of an edge is calculated out to 0.4 Å⁻¹ from it, and interpolated smoothly between the calculated directions. The conductivity mass is from the carriers' mean squared speed in those bands, by Boltzmann's weights. Their kT is set to two fifths of the phonons' energy, so that a parabolic band's current would be carried at that energy.", "For the coupling and the range of masses, a band is taken as a parabola in each direction, which understates α and the polaron's mass where it flattens further out. Where it doesn't reach the phonons' energy, the parabola is fitted where it comes nearest to that, and is rough. In the coupling, a split-off band counts by its Boltzmann factor at 300 K, or is left out if it's over 0.04 eV away and flat in some direction. A polaron's mass is the conductivity mass times the factor that Feynman's whole solution gives for the ellipsoid that best fits its band.", "The remaining notes are on the crystal's structure and ground state.", "The ground state's band edges weren't searched for again with spin–orbit coupling, so its gap with that may be too wide."]}, "run_times": {"this_property": ["Our DFT code, r²SCAN DFPT Γ-point phonons, permittivity and Born charges with their ground state (8 atoms, 100 k-points, 400-point k-mesh for the field's response in a reduced basis, 1,176-point k-mesh for the sum of the electric susceptibility): 1.8 min on 16 vCPUs (AMD EPYC).", "Our DFT code, r²SCAN single point with band energies, 3 runs (8 atoms, 72 k-points): from 6 s (bands at 7 k-points) to 12 s (bands at 56 k-points) on 4 vCPUs (AMD EPYC), summing to 28 s.", "Our DFT code, r²SCAN single point with band energies (8 atoms, 72 k-points, bands at 169 k-points): 9 s on 16 vCPUs (Intel Xeon).", "Together these used 33 vCPU-minutes."]}}